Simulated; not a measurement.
{"formula": "Li2MnCrSe4", "space_group": "P2/m", "property": "magnetic ground state among collinear orders", "method": {"name": "r²SCAN", "program": "dft", "known_error": "On metals of V to Ni other than oxides and halides in our tests, it told rightly whether a magnet has a net moment or is an antiferromagnet in 82 of 96, made strong magnets' net moments 14% too large on average, and gave moments to 13 of 22 that have no magnetic order. Its competing phases and elements may have used any of our builds. Put on one zero, their energies agreed within 0.13 meV per atom in nine of ten, but about one magnetic run in fifty ended in another state."}, "notes": ["The moments are spins alone, and a site's is that within a sphere whose radius is about 0.4 of its atom's shortest bond.", "A label such as Se1 counts that element's sites, in the structure's order.", "The polarisation is averaged over about 0.1 eV.", "Without a U, r²SCAN can turn an insulating sulfide or selenide with moments into a metal, as r²SCAN did GaV₄S₈ in our tests, though most such metals had no gap in HSE06 either.", "r²SCAN can give a metal moments that are too large, or that the real one lacks, and can choose the wrong order."], "caution": "Some of these results are doubtful; see the notes after them.", "structure": {"cell": {"a": 6.439, "b": 3.706, "c": 6.652, "beta": 108.83}, "sites": [["Li", "1a", 0, 0, 0], ["Li", "1e", 0.5, 0.5, 0], ["Mn", "1f", 0, 0.5, 0.5], ["Cr", "1g", 0.5, 0, 0.5], ["Se", "2m", 0.2483, 0, 0.7284], ["Se", "2n", 0.2633, 0.5, 0.2739]], "relaxed_in": "r²SCAN", "starting_structure": "a calculated one from the Alexandria database"}, "values": {"magnetic_order": "ferromagnetic", "kind_of_order_is_decided_in_this_method": true, "net_moment_μB_per_formula_unit": 7.0, "magnetisation_T": 0.54, "site_moments_μB": {"Mn": 3.99, "Cr": 2.93, "Se1": -0.09, "Se2": -0.09}, "spin_polarisation_at_fermi_level_percent": 100, "whole_band_gap_of_the_insulating_spin_eV": 1.6, "list_of_orders": [{"order": "parallel spins", "energy_meV_per_magnetic_atom": 0}, {"order": "spins opposed in none of the Mn–Mn pairs at 3.71 Å, none of the Cr–Mn pairs at 3.71 Å, half at 6.65 Å and half of the Mn–Mn pairs at 6.65 Å", "energy_meV_per_magnetic_atom": 8.6}, {"order": "spins opposed in none of the Mn–Mn pairs at 3.71 Å, none of the Cr–Mn pairs at 3.71 Å, all at 6.65 Å and all of the Mn–Mn pairs at 6.65 Å", "energy_meV_per_magnetic_atom": 20}, {"order": "Cr opposed to Mn (spins opposed in none of the Mn–Mn pairs at 3.71 Å, all of the Cr–Mn pairs at 3.71 Å, all at 6.65 Å and none of the Mn–Mn pairs at 6.65 Å)", "energy_meV_per_magnetic_atom": 26}, {"order": "spins opposed in all of the Mn–Mn pairs at 3.71 Å, half of the Cr–Mn pairs at 3.71 Å, half at 6.65 Å and all of the Mn–Mn pairs at 6.65 Å", "energy_meV_per_magnetic_atom": 31}]}, "ground_state": {"method": "r²SCAN", "program": "dft", "energy_above_hull_meV_per_atom": 18}, "notes_on_the_results": {"notes": ["By their coarse meshes of k-points, the list's energies can be several meV off.", "This is the lowest state found from 13 collinear starts. The list's distances and energies, per Mn or Cr atom, are from rougher runs with fewer k-points, on the structure relaxed from parallel spins. With the two compared states relaxed and with the full k-points, the best other state of short period (spins opposed in none of the Mn–Mn pairs at 3.71 Å, none of Cr–Mn at 3.71 Å, all at 6.65 Å and all of Mn–Mn at 6.65 Å) lies 18.5 meV per Mn or Cr atom higher. An order that turns over less often, as with two layers up and two down, or unevenly, as with one spin in four, lies closer to parallel spins, at +7.8 meV per Mn or Cr atom with the full k-points, but isn't counted as the best other state. The list leaves out further states, from +37 up.", "It is a half-metal, with its gap in the minority spin."]}}